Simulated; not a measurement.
{"formula": "C12H14Cl2N2OSZn", "space_group": "P-1", "property": "orbital make-up of the electronic states", "method": {"name": "r²SCAN+rVV10, with Löwdin's projections of the states", "program": "our DFT code", "known_error": "In our tests on 61 crystals, our DFT code and VASP agreed within 0.05 eV on a centre and 1 point on a share nine times in ten, but another choice of orbitals often changes a share by 10 to 60% of itself, and typically moves a centre by 0.1 eV, or by 0.3 for an early metal's d and 0.7 for a metal's p."}, "notes": ["Our DFT code projects the states on free atoms' orbitals, made orthogonal by Löwdin's method, and our own script averages over energy, so counts and shares are approximate.", "A shell's centre is the mean energy of the middle 80% of its filled states, over all its element's atoms, and its marks are the means around their 10% and 90% points. Its count includes its share of the bonds, so a formally empty shell has one too.", "What a shell has below the lowest energy that is counted, as in the 2s bands of N, O and F, is left out, so its count can be short.", "In our tests against measurement (in arXiv:1505.05245 and arXiv:2007.11150), r²SCAN put the d states of Zn and Cd 1.6 to 3.2 eV too high.", "Energies are from the valence-band top, and states are counted down to −12 eV, or −17 for Zn 3d. A shell may have gaps between its marks, so its centre is a mean and needn't be a level. Weight in a distant band can pull a mark far out, and the centre too.", "The shares of the highest filled and the lowest empty state are means over any states that are degenerate with them. Those within 0.3 eV can differ, since a flatter band nearby can outweigh that state.", "The rest of the states lies in shells that aren't named, such as most elements' outer s, or in no orbital, as between the atoms. Most metals' empty p shells aren't projected on, so their neighbours' counts and shares take in part of that weight.", "The remaining notes are on the crystal's structure and ground state.", "In a crystal of molecules, the gap in r²SCAN+rVV10 was typically 35 to 45% narrower than by G₀W₀ in our tests."], "structure": {"cell": {"a": 7.724, "b": 9.402, "c": 9.803, "alpha": 84.29, "beta": 87.11, "gamma": 84.91}, "sites": [["N", "2i", 0.1111, 0.1927, 0.451], ["N", "2i", 0.3248, 0.0061, 0.3311], ["H", "2i", 0.0195, 0.8382, 0.1646], ["H", "2i", 0.0306, 0.6122, 0.5687], ["H", "2i", 0.1225, 0.6194, 0.3194], ["H", "2i", 0.1664, 0.9688, 0.738], ["H", "2i", 0.1491, 0.4318, 0.825], ["H", "2i", 0.2517, 0.8454, 0.9986], ["H", "2i", 0.2985, 0.4301, 0.9572], ["H", "2i", 0.317, 0.8128, 0.639], ["H", "2i", 0.3482, 0.6756, 0.0714], ["H", "2i", 0.3435, 0.5266, 0.7925], ["H", "2i", 0.405, 0.7388, 0.8981], ["H", "2i", 0.4079, 0.2799, 0.7382], ["H", "2i", 0.4599, 0.952, 0.1549], ["H", "2i", 0.4818, 0.351, 0.488], ["Zn", "2i", 0.1945, 0.1988, 0.24], ["C", "2i", 0.0112, 0.2981, 0.5039], ["C", "2i", 0.016, 0.172, 0.7269], ["C", "2i", 0.0393, 0.707, 0.358], ["C", "2i", 0.122, 0.0629, 0.6724], ["C", "2i", 0.1685, 0.0772, 0.533], ["C", "2i", 0.2427, 0.4932, 0.868], ["C", "2i", 0.2852, 0.9704, 0.4647], ["C", "2i", 0.3014, 0.7369, 0.978], ["C", "2i", 0.3527, 0.8416, 0.5323], ["C", "2i", 0.4321, 0.9172, 0.2619], ["C", "2i", 0.4633, 0.7487, 0.4598], ["C", "2i", 0.5043, 0.7872, 0.3225], ["O", "2i", 0.0683, 0.7361, 0.7906], ["S", "2i", 0.1237, 0.6493, 0.9244], ["Cl", "2i", 0.2405, 0.13, 0.0198], ["Cl", "2i", 0.3239, 0.41, 0.2366]], "relaxed_in": "r²SCAN+rVV10", "starting_structure": "a measured one from the Crystallography Open Database"}, "values": {"filled_shells": {"N 2p": {"electrons_per_atom": 3.6, "centre_eV": -4.43, "lower_mark_eV": -9.7, "upper_mark_eV": -1.1}, "H 1s": {"electrons_per_atom": 0.7, "centre_eV": -5.49, "lower_mark_eV": -9.6, "upper_mark_eV": -3.2}, "Zn 3d": {"electrons_per_atom": 10.0, "centre_eV": -4.5, "lower_mark_eV": -5.3, "upper_mark_eV": -3.0}, "C 2p": {"electrons_per_atom": 2.9, "centre_eV": -4.92, "lower_mark_eV": -9.4, "upper_mark_eV": -1.4}, "O 2p": {"electrons_per_atom": 4.9, "centre_eV": -3.01, "lower_mark_eV": -6.6, "upper_mark_eV": -0.3}, "S 3p": {"electrons_per_atom": 2.7, "centre_eV": -4.27, "lower_mark_eV": -6.3, "upper_mark_eV": -0.4}, "Cl 3p": {"electrons_per_atom": 5.7, "centre_eV": -0.94, "lower_mark_eV": -2.9, "upper_mark_eV": -0.3}}, "shares_within_0.3_eV_of_the_valence_band_top_percent": {"Cl 3p": 26, "C 2p": 22, "O 2p": 21, "S 3p": 9, "N 2p": 8, "Zn 3d": 6, "H 1s": 2, "the rest": 6}, "shares_within_0.3_eV_of_the_conduction_band_bottom_percent": {"C 2p": 70, "N 2p": 25, "Cl 3p": 1, "the rest": 4}, "shares_of_the_highest_filled_state_percent": {"O 2p": 32, "Cl 3p": 21, "S 3p": 13, "C 2p": 9, "N 2p": 8, "Zn 3d": 7, "H 1s": 2, "the rest": 8}, "shares_of_the_lowest_empty_state_percent": {"C 2p": 72, "N 2p": 23, "the rest": 4}}, "ground_state": {"method": "r²SCAN+rVV10", "program": "our DFT code", "energy_above_hull_meV_per_atom": 222, "magnetic_order": "none"}, "notes_on_the_results": {"notes": ["The remaining notes are on the crystal's structure and ground state.", "Its volume ends 6% smaller than in the measured structure from which it began. The calculation leaves out thermal and zero-point expansion."]}, "run_times": {"this_property": ["Our DFT code, r²SCAN+rVV10 single point with density of states (66 atoms, 36 k-points, 288-point k-mesh for the density of states): 4.5 min on 16 vCPUs (Intel Xeon)."]}}